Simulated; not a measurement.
{"formula": "TiOsP", "space_group": "P-62m", "property": "Bader charges", "method": {"name": "r²SCAN, with Bader's analysis of the density", "program": "our DFT code", "known_error": "In our tests on over 100 crystals, our DFT code's and VASP's mean charges of an element differed by 0.01 e in the median, and by about 0.3 e at most, in perchlorates, where our DFT code's match a calculation with all the electrons."}, "notes": ["Sites are numbered by element in the order of the structure's list, and are given only where an element's atoms differ by 0.05 e or more.", "A Bader charge is not an oxidation state: in a salt it's usually smaller, and in an alloy it also counts how the atoms share the space.", "Our own script averages the atoms' charges, and gives any maximum of the density on a bond between two like atoms of a non-metal or metalloid to those atoms.", "Electrons between the atoms, as in an electride, count as an atom's unless the density has a maximum there.", "The values leave out spin–orbit coupling.", "The remaining notes are on the crystal's structure and ground state.", "A real form can lie above another if it is made at high pressure or temperature. DFT can also misrank two forms, as r²SCAN puts rutile above anatase, and hcp Co above bcc."], "caution": "The crystal's structure or ground state is in some doubt; see the notes after the results.", "structure": {"cell": {"a": 6.231, "c": 3.702}, "sites": [["Ti", "3f", 0.417, 0, 0], ["Os", "3g", 0.7473, 0, 0.5], ["P", "1a", 0, 0, 0], ["P", "2d", "1/3", "2/3", 0.5]], "relaxed_in": "r²SCAN", "starting_structure": "a calculated one from the Materials Project"}, "values": {"mean_charges_e": {"Ti": 1.5, "Os": -0.6, "P": -0.9}, "charges_of_unlike_sites_e": {"P1": -0.58, "P2": -1.06}, "mean_basin_volumes_Å3": {"Ti": 9.4, "Os": 17.3, "P": 14.9}}, "ground_state": {"method": "r²SCAN", "program": "our DFT code", "energy_above_hull_meV_per_atom": 19, "magnetic_order": "none"}, "notes_on_the_results": {"notes": ["The remaining notes are on the crystal's structure and ground state.", "The crystal lies 19 meV per atom above another structure of this formula, one built by analogy with a form of TiFeP, in space group Pnma."]}, "run_times": {"this_property": ["Our DFT code, r²SCAN single point with Bader charges (9 atoms, 832 k-points): 36 s on 4 vCPUs (AMD EPYC)."]}}